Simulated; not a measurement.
{"formula": "Mn3Ru3ZnP4", "space_group": "P-6m2", "property": "surface energy and work function", "of": {"face": "(1 0 -1 0)", "terminations": ["Zn, with 2 Ru at 1.22 Å beneath it as cut", "Mn, with 2 P at 0.55 Å beneath it as cut"]}, "method": {"name": "r²SCAN on a slab", "program": "dft", "known_error": "In our r²SCAN tests on four faces of Fe and Ni, work functions were 0.25 to 1.0 eV too low, and Fe's mean surface energy matched measurement; other magnets' are untested."}, "notes": ["The slab was started in the crystal's magnetic order, and no other was tried at the face.", "The surface stress is rough: in our test on one face of a metal, it went from 0.8 to 1.9 N/m with the mesh and the thickness.", "The moments are sizes, for each element's outermost atoms, however deep those lie. Each is within a sphere whose radius is about 0.4 of its atom's shortest bond, so a change in that bond at the face changes the value by that alone.", "The slab's two sides differ, so its energy and stress are their means, and any pair of numbers is in the order of the terminations.", "The slab is bare and stoichiometric. A learned potential (PET-OMat) chose its cut and starting positions, from which r²SCAN relaxed it, with its middle held. A reconstruction may have been missed, and no other thickness was tried.", "The remaining notes are on the crystal's structure and ground state.", "r²SCAN can give a metal moments that are too large, or that the real one lacks, and can choose the wrong order."], "structure": {"cell": {"a": 7.172, "c": 3.29}, "sites": [["Mn", "3j", 0.5433, 0.4567, 0], ["Ru", "3k", 0.1959, 0.8041, 0.5], ["Zn", "1a", 0, 0, 0], ["P", "1c", "1/3", "2/3", 0], ["P", "3k", 0.8244, 0.1756, 0.5]], "relaxed_in": "r²SCAN", "starting_structure": "a calculated one from the Open Quantum Materials Database", "slab": {"atoms": 44, "thickness_A": 12.4, "surface_cell": {"a": 6.58, "b": 7.17, "gamma": 90.0}}}, "values": {"mean_surface_energy_J_per_m2": 1.53, "work_function_eV": [4.66, 4.27], "mean_tensile_surface_stress_averaged_over_directions_N_per_m": 2.3, "outer_atoms_move_out_from_slab_middle_A": [{"Zn": -0.26}, {"Mn": -0.05}], "moment_within_spheres_of_topmost_atoms_μB": [{"Mn": 3.03}, {"Mn": 3.5}], "their_moment_within_spheres_in_the_crystal_μB": [{"Mn": 3.1}, {"Mn": 3.1}]}, "ground_state": {"method": "r²SCAN", "program": "dft", "energy_above_hull_meV_per_atom": 67, "magnetic_order": "antiferromagnetic"}, "notes_on_the_results": {"notes": ["The cut breaks 17.0 Mn–Ru (2.82 Å), 17.0 Zn–P (2.73 Å), 8.5 Ru–P (2.32 Å), 8.5 Ru–Zn (2.94 Å) and 4.2 Mn–P (2.61 Å) bonds per nm², for the two new faces together."]}, "run_times": {"this_property": ["The learned potential PET-OMat, first guess at the structure, which DFT may not use (22 atoms): 9 s on 4 vCPUs (AMD EPYC).", "The learned potential PET-OMat, screening and relaxations of candidate slabs, 4 runs: from 40 s (at most 96 atoms, 1 face) to 3.2 min (at most 96 atoms, 5 faces) on 16 vCPUs, summing to 6.1 min.", "r²SCAN relaxation in a fixed cell, 4 runs (spin-polarised, cell with vacuum): from 2.1 min (44 atoms, 36 k-points, 6 steps) to 3.8 min (66 atoms, 18 k-points, 6 steps) on 16 vCPUs (Intel Xeon), summing to 12 min.", "r²SCAN single point, 7 runs (spin-polarised): from 30 s (22 atoms, 640 k-points) to 8.2 min (66 atoms, 45 k-points, cell with vacuum) on 16 vCPUs, summing to 20 min.", "Together these used 10 vCPU-hours.", "These runs were for 4 cuts of its faces together."]}}